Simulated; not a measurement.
{"material": "amorphous P₀.₉Pr₀.₁O₂.₄ on GaN", "family": "amorphous insulators on GaN and silicon carbide", "design": {"channel": "GaN", "host": "P", "guest": "Pr", "share": 0.1, "nitrogen": 0}, "what": "one cell of amorphous P₀.₉Pr₀.₁O₂.₄", "formula": "Pr3O77P29", "method": "Quenched from the melt with the learned potential PET-MAD, which also gave the vibrations, and relaxed with its cell in r²SCAN (our DFT code). The gap with vibrations is from one snapshot, so its difference from the gap at rest is noisy. A gap is at Γ. It passes over one filled level for every 20 anions, and up to as many empty ones that are spread over fewer than ten atoms. The optical permittivity is from r²SCAN in VASP.", "check_against_measurements": {"summary": "Barriers for holes were compared with 18 photoemission values from three groups, mostly of simple oxides on GaN. A change of insulator within one group's values was 0.63 eV off, against 1.03 eV for predicting no change, but among the metal oxides alone it was hardly better than predicting no change. Barriers for electrons failed the same check (1.6 eV off, no better than no change), and oxynitrides, the interface's own dipole and the other properties are unchecked.", "properties": {"barrier for holes": {"bar": "missed, with an error in a change of 0.63 eV, where 0.5 was allowed and predicting no change gives 1.03", "least_change_taken_as_resolved": "0.65 eV"}}, "failed": {"barrier for electrons": "an error in a change of 1.63 eV, against a bar of 0.50 and 1.60 for predicting no change"}}, "known_limit": "Against 12 measured cases on GaN and SiC, ten of this method's conduction edges were within about 0.8 eV, as often high as low. MgO's was about 3 eV too low, and that of an oxide of Al and Ti 1.5 eV too high. So a change in the barrier for electrons between insulators was no better than predicting none. Where our DFT code holds a lanthanide's 4f shell in the core, it uses pslibrary's PAW files with an added f projector. That projector was set by agreement with VASP, so a repeat in VASP isn't wholly independent.", "caveats": ["The learned potential treated Pr as La. DFT has Pr with its 4f shell in the core, so the edges leave out any 4f levels.", "By our own rule, a cell is partly crystallised if its cations' strongest Bragg peak is over half a perfect crystal's. Glassy ones have 0.15 to 0.4 of it, and some lie between.", "The hybrid's gaps of these glasses can miss those of real films by about 2 eV either way. Silica's is 9.9 eV against a measured 8.9 (Afanas'ev and Stesmans, 2000), and MgO's barriers on GaN are 2.3 eV for holes and 0.1 for electrons, against a measured 1.2 and 2.8 (Supardan and colleagues, 2019)."], "quench_ps": 13.8, "partly_crystallised": false, "density_g_cm3": 1.989, "optical_permittivity_zz": 1.941, "gap_ev": {"r2scan": 4.995, "hse06": 6.13, "dielectric_dependent_pbe0": 9.771, "dielectric_dependent_pbe0_with_vibrations": 9.344}, "cations": {"P": {"anions_around": 4.0, "median_bond_angstrom": 1.572}, "Pr": {"anions_around": 7.0, "median_bond_angstrom": 2.459}}, "largest_force_left_ev_angstrom": 0.085, "structure_from_learned_potential": {"lattice_angstrom": [[13.117, 0.0, 0.0], [0.0, 13.117, 0.0], [0.0, 0.0, 13.117]], "sites_fractional": [["O", 0.2684, 0.9369, 0.5385], ["O", 0.5878, 0.1696, 0.209], ["O", 0.9828, 0.6741, 0.3175], ["P", 0.7743, 0.3073, 0.3597], ["P", 0.6823, 0.9646, 0.0854], ["O", 0.8309, 0.8189, 0.4054], ["O", 0.1439, 0.7544, 0.9162], ["P", 0.8369, 0.4485, 0.9989], ["P", 0.6544, 0.025, 0.6584], ["O", 0.4345, 0.8412, 0.5706], ["P", 0.0385, 0.1963, 0.1457], ["O", 0.5606, 0.2851, 0.8], ["O", 0.0385, 0.24, 0.0356], ["P", 0.6376, 0.3772, 0.0447], ["P", 0.0087, 0.1702, 0.9317], ["P", 0.5594, 0.3463, 0.3795], ["O", 0.6219, 0.1183, 0.7314], ["O", 0.3976, 0.3266, 0.0935], ["P", 0.4685, 0.5206, 0.2634], ["O", 0.1734, 0.8972, 0.0472], ["O", 0.8096, 0.9916, 0.3298], ["O", 0.813, 0.5444, 0.0541], ["O", 0.8434, 0.362, 0.2831], ["P", 0.1023, 0.749, 0.8044], ["O", 0.7311, 0.5237, 0.3646], ["O", 0.9644, 0.4881, 0.2038], ["P", 0.7091, 0.4734, 0.4704], ["O", 0.5223, 0.2505, 0.4208], ["O", 0.6556, 0.4072, 0.1495], ["O", 0.6654, 0.8827, 0.0142], ["O", 0.6413, 0.6841, 0.4059], ["O", 0.7027, 0.0542, 0.5616], ["O", 0.5345, 0.9554, 0.4479], ["O", 0.5469, 0.9737, 0.6412], ["P", 0.6715, 0.6239, 0.3158], ["O", 0.3277, 0.0388, 0.3732], ["O", 0.076, 0.7865, 0.4442], ["O", 0.8569, 0.8427, 0.2139], ["O", 0.8041, 0.0058, 0.0719], ["P", 0.3207, 0.8251, 0.5308], ["O", 0.0065, 0.2358, 0.8433], ["O", 0.9799, 0.7382, 0.8199], ["O", 0.7894, 0.1983, 0.3771], ["O", 0.6281, 0.0729, 0.0409], ["P", 0.2719, 0.9536, 0.4146], ["O", 0.4894, 0.4046, 0.3035], ["O", 0.1278, 0.6337, 0.7725], ["O", 0.8654, 0.3628, 0.0924], ["O", 0.8526, 0.8748, 0.6356], ["P", 0.2194, 0.5575, 0.7891], ["O", 0.9998, 0.2953, 0.2096], ["O", 0.2425, 0.6018, 0.0559], ["P", 0.9234, 0.3854, 0.1927], ["O", 0.0528, 0.7438, 0.0833], ["O", 0.2511, 0.5034, 0.699], ["Pr", 0.7771, 0.7269, 0.5452], ["O", 0.7272, 0.5344, 0.5612], ["O", 0.5773, 0.5693, 0.2612], ["O", 0.7139, 0.9606, 0.7385], ["O", 0.651, 0.2741, 0.6178], ["O", 0.6636, 0.3304, 0.3195], ["O", 0.3031, 0.6186, 0.8597], ["P", 0.12, 0.4874, 0.4389], ["O", 0.9353, 0.1235, 0.1503], ["O", 0.7378, 0.6612, 0.234], ["O", 0.0277, 0.9613, 0.519], ["O", 0.8718, 0.1603, 0.9719], ["O", 0.7791, 0.3741, 0.4612], ["P", 0.0181, 0.6815, 0.4247], ["P", 0.862, 0.8885, 0.3185], ["P", 0.0542, 0.9057, 0.428], ["Pr", 0.9024, 0.6772, 0.1501], ["O", 0.7375, 0.763, 0.7355], ["O", 0.1165, 0.6075, 0.439], ["P", 0.1007, 0.8215, 0.014], ["O", 0.8572, 0.7437, 0.9713], ["O", 0.1912, 0.493, 0.8928], ["P", 0.61, 0.2367, 0.7138], ["O", 0.4482, 0.5077, 0.145], ["P", 0.7924, 0.8621, 0.7308], ["O", 0.0011, 0.8726, 0.9522], ["O", 0.369, 0.4806, 0.9724], ["O", 0.7587, 0.1803, 0.1277], ["P", 0.4319, 0.4248, 0.0575], ["O", 0.9442, 0.6606, 0.5089], ["O", 0.6122, 0.2569, 0.032], ["P", 0.9183, 0.8053, 0.9009], ["O", 0.3903, 0.5731, 0.3195], ["O", 0.0437, 0.067, 0.9522], ["O", 0.5948, 0.4308, 0.4621], ["O", 0.9074, 0.4361, 0.9152], ["O", 0.2751, 0.7358, 0.5754], ["O", 0.123, 0.1479, 0.1954], ["O", 0.3237, 0.8397, 0.4082], ["P", 0.5383, 0.8947, 0.5442], ["O", 0.7252, 0.3951, 0.9674], ["O", 0.984, 0.9122, 0.332], ["O", 0.8559, 0.8839, 0.833], ["P", 0.2727, 0.5547, 0.9611], ["P", 0.846, 0.115, 0.0737], ["P", 0.6376, 0.1696, 0.1086], ["O", 0.6235, 0.8225, 0.5587], ["O", 0.6561, 0.967, 0.196], ["O", 0.5386, 0.4255, 0.9963], ["O", 0.2227, 0.4469, 0.4356], ["O", 0.0199, 0.4385, 0.4393], ["O", 0.1599, 0.9407, 0.3754], ["O", 0.1336, 0.8252, 0.7314], ["Pr", 0.6551, 0.0592, 0.3588]]}, "structure_after_r2scan": {"lattice_angstrom": [[13.074, -1.388, -1.554], [-1.388, 13.547, 0.135], [-1.554, 0.135, 12.35]], "sites_fractional": [["O", 0.3438, 0.9531, 0.5408], ["O", 0.6064, 0.1622, 0.1719], ["O", 0.9787, 0.7152, 0.3491], ["P", 0.7958, 0.3148, 0.3553], ["P", 0.6489, 0.9699, 0.0616], ["O", 0.8234, 0.8123, 0.4131], ["O", 0.1553, 0.721, 0.9815], ["P", 0.7784, 0.4876, 0.964], ["P", 0.7245, 0.0382, 0.6506], ["O", 0.4661, 0.8238, 0.5642], ["P", 0.0226, 0.289, 0.1225], ["O", 0.7119, 0.2614, 0.8432], ["O", 0.973, 0.301, 0.9938], ["P", 0.5865, 0.366, 0.003], ["P", 0.9478, 0.21, 0.9029], ["P", 0.5828, 0.2986, 0.3636], ["O", 0.7108, 0.1197, 0.7252], ["O", 0.3548, 0.241, 0.0392], ["P", 0.4523, 0.4393, 0.2451], ["O", 0.241, 0.8335, 0.1535], ["O", 0.8022, 0.9842, 0.3425], ["O", 0.7748, 0.5796, 0.0221], ["O", 0.852, 0.3663, 0.2667], ["P", 0.0894, 0.7172, 0.8588], ["O", 0.7388, 0.5134, 0.362], ["O", 0.9362, 0.5404, 0.2132], ["P", 0.7425, 0.4573, 0.4753], ["O", 0.5625, 0.1948, 0.399], ["O", 0.6229, 0.3927, 0.1197], ["O", 0.6427, 0.8949, 0.9799], ["O", 0.6419, 0.6403, 0.4036], ["O", 0.7473, 0.0682, 0.5427], ["O", 0.5462, 0.9419, 0.4296], ["O", 0.618, 0.9576, 0.6377], ["P", 0.6627, 0.5924, 0.3085], ["O", 0.3359, 0.0035, 0.3327], ["O", 0.0761, 0.8239, 0.5172], ["O", 0.8524, 0.862, 0.2245], ["O", 0.7828, 0.036, 0.1004], ["P", 0.3471, 0.8346, 0.5528], ["O", 0.8838, 0.245, 0.7948], ["O", 0.976, 0.7359, 0.8685], ["O", 0.8106, 0.2119, 0.3763], ["O", 0.6008, 0.0677, 0.9964], ["P", 0.2854, 0.9408, 0.4082], ["O", 0.4895, 0.3337, 0.2808], ["O", 0.0538, 0.5975, 0.8293], ["O", 0.8243, 0.4098, 0.0657], ["O", 0.9055, 0.8868, 0.6331], ["P", 0.1192, 0.5321, 0.7844], ["O", 0.9976, 0.3812, 0.1767], ["O", 0.1982, 0.4768, 0.0527], ["P", 0.9025, 0.4354, 0.1798], ["O", 0.0503, 0.7217, 0.1258], ["O", 0.103, 0.5277, 0.665], ["Pr", 0.7829, 0.7212, 0.5599], ["O", 0.7692, 0.5208, 0.5736], ["O", 0.557, 0.5166, 0.245], ["O", 0.8129, 0.9909, 0.7311], ["O", 0.7413, 0.2933, 0.6405], ["O", 0.6765, 0.3194, 0.3019], ["O", 0.2375, 0.5573, 0.8652], ["P", 0.1245, 0.5441, 0.5064], ["O", 0.9333, 0.192, 0.1497], ["O", 0.712, 0.646, 0.2236], ["O", 0.1267, 0.0099, 0.5662], ["O", 0.8563, 0.1329, 0.9536], ["O", 0.8205, 0.385, 0.4615], ["P", 0.0171, 0.7134, 0.4714], ["P", 0.8563, 0.8969, 0.3396], ["P", 0.0861, 0.9363, 0.4773], ["Pr", 0.8771, 0.7076, 0.1636], ["O", 0.7817, 0.7967, 0.7419], ["O", 0.1157, 0.6589, 0.5032], ["P", 0.139, 0.7857, 0.0853], ["O", 0.881, 0.8065, 0.9947], ["O", 0.0997, 0.4259, 0.846], ["P", 0.7509, 0.2435, 0.7469], ["O", 0.4066, 0.4236, 0.1146], ["P", 0.859, 0.8905, 0.7295], ["O", 0.0804, 0.8705, 0.0054], ["O", 0.285, 0.3893, 0.9294], ["O", 0.7505, 0.2091, 0.0673], ["P", 0.3764, 0.3462, 0.0148], ["O", 0.9399, 0.6722, 0.5397], ["O", 0.5729, 0.2459, 0.9807], ["P", 0.9652, 0.8314, 0.9345], ["O", 0.3802, 0.463, 0.3052], ["O", 0.0383, 0.1668, 0.9024], ["O", 0.6269, 0.3844, 0.4573], ["O", 0.8313, 0.4848, 0.875], ["O", 0.3017, 0.7762, 0.6345], ["O", 0.1291, 0.2731, 0.1599], ["O", 0.2911, 0.8217, 0.4214], ["P", 0.5703, 0.881, 0.531], ["O", 0.654, 0.4213, 0.9259], ["O", 0.9822, 0.9454, 0.3915], ["O", 0.949, 0.9141, 0.845], ["P", 0.2089, 0.4609, 0.9425], ["P", 0.8301, 0.1393, 0.0668], ["P", 0.6241, 0.1694, 0.06], ["O", 0.6412, 0.8102, 0.5337], ["O", 0.6171, 0.9589, 0.1678], ["O", 0.4689, 0.3807, 0.9493], ["O", 0.2343, 0.5339, 0.5292], ["O", 0.0259, 0.4778, 0.4493], ["O", 0.1645, 0.9425, 0.3934], ["O", 0.1367, 0.7733, 0.7766], ["Pr", 0.6608, 0.0543, 0.3439]]}, "run_times": ["r²SCAN and HSE06 on the channel's crystal in our DFT code (4 atoms): 11 s on 16 vCPUs (Intel Xeon).", "melt, quench and vibrations of the glass with PET-MAD, 6 runs (109 atoms): 1,444 to 2,428 s each on 4 vCPUs (AMD EPYC, Intel Xeon).", "r²SCAN relaxation of the glass in our DFT code, 6 runs (109 atoms): 624 to 839 s each on 16 vCPUs (Intel Xeon).", "levels of the glass in our DFT code, once with HSE06 and twice with dielectric-dependent PBE0, 6 runs (109 atoms): 352 to 709 s each on 16 vCPUs (Intel Xeon).", "melt and quench of the insulator on the channel with PET-MAD, 10 runs (286 atoms): 937 to 1,211 s each on 16 vCPUs (AMD EPYC, Intel Xeon).", "r²SCAN relaxation of the stack in our DFT code, 10 runs (376 atoms): 706 to 2,270 s each on 16 vCPUs (Intel Xeon)."]}